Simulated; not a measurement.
{"material": "amorphous Ga₀.₈Zr₀.₂O₁.₆ on 4H-SiC", "family": "amorphous insulators on GaN and silicon carbide", "design": {"channel": "4H-SiC", "host": "Ga", "guest": "Zr", "share": 0.2, "nitrogen": 0}, "what": "one cell of amorphous Ga₀.₈Zr₀.₂O₁.₆", "formula": "Ga36Zr9O72", "method": "Quenched from the melt with the learned potential PET-MAD, which also gave the vibrations, and relaxed with its cell in r²SCAN (our DFT code). The gap with vibrations is from one snapshot, so its difference from the gap at rest is noisy. A gap is at Γ. It passes over one filled level for every 20 anions, and up to as many empty ones that are spread over fewer than ten atoms. The optical permittivity is from r²SCAN in VASP.", "check_against_measurements": {"summary": "Barriers for holes were compared with 18 photoemission values from three groups, mostly of simple oxides on GaN. A change of insulator within one group's values was 0.63 eV off, against 1.03 eV for predicting no change, but among the metal oxides alone it was hardly better than predicting no change. Barriers for electrons failed the same check (1.6 eV off, no better than no change), and oxynitrides, the interface's own dipole and the other properties are unchecked.", "properties": {"barrier for holes": {"bar": "missed, with an error in a change of 0.63 eV, where 0.5 was allowed and predicting no change gives 1.03", "least_change_taken_as_resolved": "0.65 eV"}}, "failed": {"barrier for electrons": "an error in a change of 1.63 eV, against a bar of 0.50 and 1.60 for predicting no change"}}, "known_limit": "Against 12 measured cases on GaN and SiC, ten of this method's conduction edges were within about 0.8 eV, as often high as low. MgO's was about 3 eV too low, and that of an oxide of Al and Ti 1.5 eV too high. So a change in the barrier for electrons between insulators was no better than predicting none.", "caveats": ["By our own rule, a cell is partly crystallised if its cations' strongest Bragg peak is over half a perfect crystal's. Glassy ones have 0.15 to 0.4 of it, and some lie between.", "The hybrid's gaps of these glasses can miss those of real films by about 2 eV either way. Silica's is 9.9 eV against a measured 8.9 (Afanas'ev and Stesmans, 2000), and MgO's barriers on GaN are 2.3 eV for holes and 0.1 for electrons, against a measured 1.2 and 2.8 (Supardan and colleagues, 2019)."], "quench_ps": 14.4, "partly_crystallised": false, "density_g_cm3": 4.884, "optical_permittivity_zz": 3.525, "gap_ev": {"r2scan": 3.282, "hse06": 4.415, "dielectric_dependent_pbe0": 5.492, "dielectric_dependent_pbe0_with_vibrations": 5.231}, "cations": {"Ga": {"anions_around": 4.417, "median_bond_angstrom": 1.879}, "Zr": {"anions_around": 6.222, "median_bond_angstrom": 2.115}}, "largest_force_left_ev_angstrom": 0.056, "structure_from_learned_potential": {"lattice_angstrom": [[11.561, 0.0, 0.0], [0.0, 11.561, 0.0], [0.0, 0.0, 11.561]], "sites_fractional": [["O", 0.7854, 0.6742, 0.1911], ["O", 0.9928, 0.8892, 0.5011], ["O", 0.4204, 0.5875, 0.1664], ["O", 0.0286, 0.0298, 0.2358], ["Ga", 0.9642, 0.2305, 0.4818], ["Ga", 0.0331, 0.8623, 0.1933], ["Ga", 0.4045, 0.5433, 0.3265], ["Ga", 0.6713, 0.4509, 0.4172], ["O", 0.1898, 0.2665, 0.2036], ["O", 0.5845, 0.3187, 0.4237], ["O", 0.8618, 0.1216, 0.4243], ["Ga", 0.5055, 0.1951, 0.6484], ["Zr", 0.6677, 0.652, 0.6308], ["O", 0.7336, 0.5045, 0.5654], ["Ga", 0.6755, 0.3701, 0.0526], ["Ga", 0.7122, 0.0853, 0.4639], ["Ga", 0.1928, 0.3765, 0.4558], ["O", 0.6754, 0.1211, 0.302], ["O", 0.7741, 0.9792, 0.5881], ["Ga", 0.9432, 0.4542, 0.3372], ["O", 0.4247, 0.9834, 0.9182], ["Ga", 0.4215, 0.2788, 0.4378], ["O", 0.3478, 0.8393, 0.1748], ["Ga", 0.8514, 0.7227, 0.3335], ["O", 0.3632, 0.7846, 0.7063], ["O", 0.4526, 0.2091, 0.0119], ["Ga", 0.3871, 0.1556, 0.1482], ["Zr", 0.3593, 0.9685, 0.7547], ["O", 0.8957, 0.8702, 0.29], ["O", 0.9613, 0.5609, 0.6851], ["O", 0.7552, 0.3806, 0.7784], ["O", 0.4469, 0.1232, 0.502], ["O", 0.997, 0.5951, 0.9312], ["Ga", 0.4633, 0.3061, 0.8886], ["O", 0.5299, 0.7215, 0.5399], ["O", 0.787, 0.7708, 0.6829], ["O", 0.5532, 0.5479, 0.7318], ["O", 0.024, 0.6952, 0.1777], ["O", 0.5665, 0.7444, 0.0184], ["Ga", 0.2837, 0.5826, 0.0798], ["Ga", 0.2964, 0.8857, 0.3207], ["Ga", 0.224, 0.0871, 0.4926], ["O", 0.7707, 0.4917, 0.0069], ["Zr", 0.1346, 0.6562, 0.3314], ["O", 0.1467, 0.8313, 0.3172], ["O", 0.9815, 0.4517, 0.1746], ["O", 0.5585, 0.4229, 0.9459], ["O", 0.5184, 0.9595, 0.663], ["Ga", 0.1594, 0.1138, 0.2261], ["O", 0.6731, 0.9994, 0.8562], ["Ga", 0.9659, 0.0024, 0.3831], ["Ga", 0.6109, 0.9824, 0.2474], ["Zr", 0.5791, 0.0691, 0.9825], ["O", 0.6175, 0.9487, 0.4127], ["O", 0.1112, 0.8881, 0.0602], ["O", 0.6982, 0.2198, 0.9935], ["O", 0.4388, 0.2292, 0.2752], ["O", 0.8432, 0.744, 0.972], ["Ga", 0.74, 0.2303, 0.8352], ["Ga", 0.107, 0.4846, 0.8868], ["O", 0.1794, 0.3966, 0.6277], ["Ga", 0.1162, 0.8661, 0.6068], ["O", 0.5713, 0.212, 0.8051], ["Ga", 0.665, 0.4947, 0.8525], ["O", 0.6546, 0.1494, 0.6044], ["O", 0.7518, 0.6101, 0.7936], ["O", 0.3064, 0.71, 0.9864], ["O", 0.7425, 0.7187, 0.4494], ["Ga", 0.1345, 0.4013, 0.155], ["O", 0.5804, 0.8, 0.2479], ["O", 0.1842, 0.5995, 0.7973], ["O", 0.3228, 0.6709, 0.3796], ["Ga", 0.3587, 0.7215, 0.5462], ["Ga", 0.9953, 0.238, 0.7605], ["O", 0.2033, 0.5397, 0.2172], ["O", 0.8672, 0.1531, 0.7947], ["Ga", 0.8509, 0.4388, 0.6614], ["O", 0.2298, 0.8828, 0.85], ["O", 0.2593, 0.0701, 0.1043], ["O", 0.6932, 0.9619, 0.1023], ["O", 0.3294, 0.5721, 0.6097], ["O", 0.2033, 0.4588, 0.0145], ["Ga", 0.5952, 0.7271, 0.3908], ["Ga", 0.2765, 0.7263, 0.8272], ["Zr", 0.9046, 0.6937, 0.8082], ["Ga", 0.4691, 0.7388, 0.1415], ["Ga", 0.4229, 0.4691, 0.6823], ["Ga", 0.2543, 0.2654, 0.6969], ["O", 0.4513, 0.3376, 0.5983], ["O", 0.3394, 0.4124, 0.3865], ["O", 0.3492, 0.373, 0.799], ["Zr", 0.2698, 0.9097, 0.0231], ["Ga", 0.489, 0.9712, 0.5039], ["O", 0.0249, 0.3616, 0.8541], ["O", 0.497, 0.0347, 0.1471], ["Ga", 0.8807, 0.8713, 0.6101], ["O", 0.1311, 0.1729, 0.7234], ["O", 0.2623, 0.0447, 0.3384], ["O", 0.0436, 0.3388, 0.3918], ["O", 0.6342, 0.3805, 0.1977], ["O", 0.3792, 0.8689, 0.4551], ["Ga", 0.671, 0.0144, 0.7022], ["Zr", 0.7142, 0.7934, 0.0774], ["O", 0.9319, 0.3093, 0.6155], ["O", 0.1396, 0.5287, 0.4518], ["O", 0.3655, 0.1444, 0.7237], ["Zr", 0.9046, 0.5899, 0.0801], ["O", 0.2644, 0.2392, 0.5044], ["O", 0.1783, 0.7299, 0.5557], ["Ga", 0.5992, 0.2548, 0.2775], ["Zr", 0.1402, 0.5647, 0.6242], ["O", 0.9581, 0.6118, 0.3775], ["O", 0.23, 0.976, 0.6094], ["O", 0.0691, 0.1083, 0.464], ["O", 0.0019, 0.8234, 0.7178], ["O", 0.563, 0.5649, 0.3684], ["O", 0.8082, 0.3927, 0.371]]}, "structure_after_r2scan": {"lattice_angstrom": [[11.388, -0.17, -0.375], [-0.17, 11.732, 0.114], [-0.375, 0.114, 11.424]], "sites_fractional": [["O", 0.7771, 0.6616, 0.1767], ["O", 0.975, 0.8878, 0.471], ["O", 0.4267, 0.5939, 0.1713], ["O", 0.0205, 0.0292, 0.2318], ["Ga", 0.966, 0.2374, 0.4815], ["Ga", 0.0267, 0.8645, 0.1842], ["Ga", 0.4158, 0.5512, 0.3333], ["Ga", 0.6821, 0.4537, 0.426], ["O", 0.1771, 0.2675, 0.1941], ["O", 0.5896, 0.3227, 0.4298], ["O", 0.8617, 0.1255, 0.4219], ["Ga", 0.5053, 0.1873, 0.6545], ["Zr", 0.6618, 0.6355, 0.6411], ["O", 0.743, 0.5057, 0.5754], ["Ga", 0.6833, 0.3608, 0.0618], ["Ga", 0.7181, 0.0828, 0.4783], ["Ga", 0.1976, 0.3794, 0.454], ["O", 0.6579, 0.118, 0.3212], ["O", 0.7855, 0.979, 0.5986], ["Ga", 0.953, 0.4619, 0.3428], ["O", 0.4189, 0.983, 0.9198], ["Ga", 0.4254, 0.2853, 0.4412], ["O", 0.3447, 0.8392, 0.174], ["Ga", 0.8497, 0.7224, 0.3166], ["O", 0.3605, 0.783, 0.7048], ["O", 0.4564, 0.2039, 0.0167], ["Ga", 0.3861, 0.1524, 0.1494], ["Zr", 0.3558, 0.9635, 0.7504], ["O", 0.8711, 0.8578, 0.2336], ["O", 0.9697, 0.5676, 0.6799], ["O", 0.7487, 0.3702, 0.7777], ["O", 0.4354, 0.1181, 0.5016], ["O", 0.9989, 0.6019, 0.9288], ["Ga", 0.4658, 0.2979, 0.8911], ["O", 0.534, 0.7279, 0.547], ["O", 0.7695, 0.77, 0.6871], ["O", 0.5532, 0.5413, 0.7422], ["O", 0.0299, 0.696, 0.1717], ["O", 0.5736, 0.7642, 0.0234], ["Ga", 0.2838, 0.5805, 0.0806], ["Ga", 0.2949, 0.8952, 0.3144], ["Ga", 0.2396, 0.0904, 0.4881], ["O", 0.7794, 0.4777, 0.0058], ["Zr", 0.1398, 0.6603, 0.3267], ["O", 0.144, 0.8357, 0.3132], ["O", 0.9787, 0.4588, 0.1776], ["O", 0.5642, 0.4131, 0.9488], ["O", 0.5191, 0.9609, 0.6725], ["Ga", 0.1524, 0.1165, 0.2114], ["O", 0.6754, 0.9934, 0.8711], ["Ga", 0.9733, 0.022, 0.3829], ["Ga", 0.6083, 0.9784, 0.2542], ["Zr", 0.5783, 0.0652, 0.989], ["O", 0.6158, 0.9383, 0.4252], ["O", 0.1034, 0.8915, 0.0524], ["O", 0.7066, 0.2152, 0.0059], ["O", 0.4331, 0.2362, 0.2755], ["O", 0.8467, 0.7516, 0.9664], ["Ga", 0.7398, 0.2269, 0.8469], ["Ga", 0.0951, 0.49, 0.8795], ["O", 0.1758, 0.3954, 0.6237], ["Ga", 0.1053, 0.8598, 0.581], ["O", 0.5693, 0.2004, 0.8154], ["Ga", 0.6763, 0.4831, 0.8593], ["O", 0.654, 0.1402, 0.613], ["O", 0.7694, 0.5943, 0.7951], ["O", 0.3106, 0.7093, 0.9896], ["O", 0.7659, 0.7468, 0.4495], ["Ga", 0.1283, 0.4057, 0.1563], ["O", 0.585, 0.8054, 0.2534], ["O", 0.1897, 0.5934, 0.7944], ["O", 0.3279, 0.6702, 0.3819], ["Ga", 0.3604, 0.7221, 0.5458], ["Ga", 0.9871, 0.2322, 0.7624], ["O", 0.2063, 0.5411, 0.2163], ["O", 0.8611, 0.1467, 0.8061], ["Ga", 0.8673, 0.4347, 0.6844], ["O", 0.2258, 0.874, 0.8444], ["O", 0.2508, 0.073, 0.0959], ["O", 0.6907, 0.9741, 0.1131], ["O", 0.3313, 0.5708, 0.6094], ["O", 0.1937, 0.4584, 0.0122], ["Ga", 0.6038, 0.7511, 0.4056], ["Ga", 0.2791, 0.7236, 0.8273], ["Zr", 0.9079, 0.7036, 0.8029], ["Ga", 0.4718, 0.7452, 0.138], ["Ga", 0.42, 0.461, 0.6832], ["Ga", 0.2492, 0.2616, 0.6968], ["O", 0.4655, 0.335, 0.605], ["O", 0.3462, 0.4195, 0.3903], ["O", 0.3491, 0.3645, 0.7974], ["Zr", 0.2643, 0.9124, 0.0194], ["Ga", 0.4901, 0.9717, 0.5111], ["O", 0.9933, 0.3808, 0.8241], ["O", 0.4885, 0.0308, 0.1529], ["Ga", 0.8533, 0.8442, 0.5709], ["O", 0.1299, 0.1781, 0.7527], ["O", 0.2588, 0.0495, 0.3308], ["O", 0.0465, 0.3349, 0.3853], ["O", 0.6443, 0.3769, 0.2054], ["O", 0.3755, 0.8716, 0.4559], ["Ga", 0.686, 0.0079, 0.7153], ["Zr", 0.7324, 0.8116, 0.0781], ["O", 0.9244, 0.3015, 0.6161], ["O", 0.1323, 0.5237, 0.4406], ["O", 0.3588, 0.1387, 0.7176], ["Zr", 0.9039, 0.5947, 0.0759], ["O", 0.2686, 0.245, 0.5077], ["O", 0.1722, 0.7256, 0.5381], ["Ga", 0.5976, 0.2558, 0.286], ["Zr", 0.139, 0.5635, 0.6169], ["O", 0.9594, 0.6218, 0.3723], ["O", 0.223, 0.9705, 0.6004], ["O", 0.0767, 0.1168, 0.4713], ["O", 0.9926, 0.8127, 0.6857], ["O", 0.5775, 0.5762, 0.3862], ["O", 0.8194, 0.3986, 0.3857]]}, "run_times": ["r²SCAN and HSE06 on the channel's crystal in our DFT code (8 atoms): 8 s on 16 vCPUs (Intel Xeon).", "melt, quench and vibrations of the glass with PET-MAD, 6 runs (117 atoms): 2,547 to 2,969 s each on 4 vCPUs (AMD EPYC).", "r²SCAN relaxation of the glass in our DFT code, 6 runs (117 atoms): 190 to 483 s each on 16 vCPUs (AMD EPYC, Intel Xeon).", "levels of the glass in our DFT code, once with HSE06 and twice with dielectric-dependent PBE0, 6 runs (117 atoms): 322 to 690 s each on 16 vCPUs (AMD EPYC, Intel Xeon).", "melt and quench of the insulator on the channel with PET-MAD, 10 runs (284 atoms): 538 to 1,814 s each on 16 vCPUs (AMD EPYC, Intel Xeon).", "r²SCAN relaxation of the stack in our DFT code, 10 runs (380 atoms): 202 to 632 s each on 16 vCPUs (Intel Xeon)."]}